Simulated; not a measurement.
{"reaction": "Ga(hfac)3 → Ga(hfac)2 + hfac", "what": "Loss of hfac from tris(hexafluoroacetylacetonato)gallium as a radical, in the gas", "ligands": {"hfac": "hexafluoroacetylacetonato"}, "about": "Each species is calculated as one uncharged molecule in vacuum, in its lowest form found, whatever its form in a real solid, liquid or vapour. Molecules are chosen to fill series, and some have never been made.", "series": ["Loss of hfac from M(hfac)3 as a radical, in the gas", "Loss of X from GaX3 as a radical, in the gas", "Loss of hfac from Ga(hfac)Z2 as a radical, in the gas"], "method": {"program": "The DFT code, in Gaussian basis sets, with all electrons and scalar relativity (X2C).", "structures": "Shapes, conformers and spins were searched with the learned potential OrbMol-v2. The lowest few of each spin were then relaxed in PBE0-D3(BJ), which also gave the harmonic vibrations. That used x2c-TZVPPall on C and H, and the energies' basis on other atoms.", "energies": "Single points on those structures, each with a search for lower electronic states, in x2c-TZVPPall (quadruple zeta from K on) with added diffuse functions, and with no counterpoise correction. Open shells are unrestricted, and so is a singlet where that lowers it. Each species has the spin that is lowest in ωB97M-V, which is the main method. ωB97M(2) is a double hybrid.", "thermal_terms": "An ideal gas at 1 bar, of rigid rotors with PBE0-D3(BJ)'s unscaled harmonic vibrations. The entropy of modes under about 100 cm⁻¹ is damped by Grimme's formula. Only one conformer counts, so entropies and free energies of floppy molecules are rough. All the methods share these terms, and the spin–orbit shift.", "charges_and_bond_orders": "Intrinsic charges and spin populations come from the DFT code's own form of intrinsic atomic orbitals, and bond orders are Wiberg–Mayer indices in similar orbitals.", "spin_orbit_coupling": "Only degenerate radicals' first-order lowering is counted, from their PBE0 orbitals, or for a free atom from the DFT code's built-in PBE atom."}, "check_against_measurements": "This reaction counts as unchecked, as the check had too few cases like it. On 36 measured main-group bond enthalpies (nearly all to H, halogens or alkyls, and none of them to Ga or In), ωB97M-V is off by a mean of 10 kJ/mol (3.1%), and passes the marks that were set beforehand.", "check_of_the_search": "Of 139 random reactions that were searched again, with 2.5 times the effort and other random starts, 0 of 263 species and 2 of 32 saddles came out over 4 kJ/mol lower. The largest fall in a barrier was 41 kJ/mol (13%). The reaction enthalpies moved by a mean of 0.1 kJ/mol (0.04%). That leaves out 1 whose repeat hadn't ended.", "products_less_reactants": {"enthalpy_at_298_K_kJ_per_mol": {"ωB97M-V": 398.6, "PBE0-D3(BJ)": 372.9, "r²SCAN-D4": 375.8, "ωB97M(2)": 405.1}, "agreement": "The 4 values agree on its sign. They span 32 kJ/mol, or 8% of ωB97M-V's.", "its_parts_kJ_per_mol": {"ωB97M-V electronic energy": 416.1, "spin–orbit shift": 0.0, "PBE0-D3(BJ) zero-point energy": -17.8, "heating to 298 K": 0.3}, "PBE0-D3(BJ)_entropy_at_298_K_J_per_mol_K": 219, "ωB97M-V_Gibbs_energy_at_1_bar_kJ_per_mol": {"298 K": 333, "500 K": 286, "700 K": 239}, "D3(BJ)_dispersion's_part_of_PBE0's_value_kJ_per_mol": 25.2}, "the_broken_bond_in_PBE0-D3(BJ)": {"ligand": "hfac", "binds": "by 2 of its 2 possible donor atoms", "distances_Å": {"Ga–O": [1.96, 1.965]}, "sum_of_those_bonds'_orders": 0.86, "ligand's_intrinsic_charge_e": -0.4, "ligand's_Bader_charge_e": -0.7, "electronic_energy_to_part_the_unrelaxed_fragments_kJ_per_mol": 492, "their_relaxation_afterwards_kJ_per_mol": {"the rest": -68, "the ligand": -35}}, "ceilings_on_the_rate": {"method": "A rough ceiling, as no path was searched: the equilibrium constant, times the rate at which the two products would rejoin if every collision of hard spheres 5 Å across did so, and at most kT/h. A barrier to rejoining, a change of spin or the need to line up makes the real rate lower, perhaps by powers of ten. It's the forward rate alone, in the high-pressure limit, so a small molecule at a reactor's pressure can be far slower, and a surface far faster. The rates aren't checked against measurements, and an error of 10 kJ/mol changes one 8-fold at 300 °C. The methods share their entropies, whose error can be tenfold too, and isn't in the spread.", "200 °C": {"log10_of_the_rate_per_s": {"ωB97M-V": -22.8, "PBE0-D3(BJ)": -20.0, "r²SCAN-D4": -20.3, "ωB97M(2)": -23.5}, "spread_across_methods_in_powers_of_ten": 3.5, "in_ωB97M-V": {"set_by": "the products' parting", "ΔH_kJ_per_mol": 398, "log10_of_the_prefactor_of_exp(−ΔH/RT)_per_s": 21.1}}, "300 °C": {"log10_of_the_rate_per_s": {"ωB97M-V": -15.1, "PBE0-D3(BJ)": -12.7, "r²SCAN-D4": -13.0, "ωB97M(2)": -15.7}, "spread_across_methods_in_powers_of_ten": 2.9, "in_ωB97M-V": {"set_by": "the products' parting", "ΔH_kJ_per_mol": 397, "log10_of_the_prefactor_of_exp(−ΔH/RT)_per_s": 21.1}}, "400 °C": {"log10_of_the_rate_per_s": {"ωB97M-V": -9.6, "PBE0-D3(BJ)": -7.7, "r²SCAN-D4": -7.9, "ωB97M(2)": -10.1}, "spread_across_methods_in_powers_of_ten": 2.5, "in_ωB97M-V": {"set_by": "the products' parting", "ΔH_kJ_per_mol": 396, "log10_of_the_prefactor_of_exp(−ΔH/RT)_per_s": 21.1}}}, "species": [{"species": "Ga(hfac)3", "name": "tris(hexafluoroacetylacetonato)gallium", "formula": "C15H3F18GaO6", "spin": "singlet", "starts_relaxed": {"by the learned potential": 32, "by DFT, until clearly higher": 2}, "in_PBE0-D3(BJ)": {"bonds_to_the_centre": [{"ligand": "hfac", "count": 2, "binds": "by 2 of its 2 possible donor atoms", "distances_Å": {"Ga–O": [1.96, 1.965]}, "sum_of_those_bonds'_orders": 0.86, "ligand's_intrinsic_charge_e": -0.4}, {"ligand": "hfac", "count": 1, "binds": "by 2 of its 2 possible donor atoms", "distances_Å": {"Ga–O": [1.95, 1.95]}, "sum_of_those_bonds'_orders": 0.88, "ligand's_intrinsic_charge_e": -0.39}], "angles_degrees": {"O–Ga–O": [89, 90, 91, 92, 179]}, "centre's_charge_e": {"intrinsic": 1.2, "Bader": 2.1}, "dipole_moment_D": 0.14, "highest_filled_level_eV": -8.46, "orbital_gap_eV": 5.01, "zero_point_energy_kJ_per_mol": 535.0, "entropy_at_298_K_J_per_mol_K": 949, "strongest_harmonic_infrared_bands_[cm⁻¹,km/mol]": [[1204, 746], [1246, 1599], [1281, 1485], [1609, 760], [1700, 1422]], "atoms_Å": "Ga 0.000 0.000 0.000; F 0.731 -1.685 4.928; C 0.578 -2.062 3.661; F -0.556 -2.757 3.570; F 1.588 -2.862 3.338; C 0.520 -0.865 2.698; O 0.399 -1.208 1.497; C 0.598 0.422 3.212; C 0.559 1.531 2.375; C 0.723 2.933 2.981; F -0.351 3.671 2.716; F 0.887 2.896 4.302; F 1.787 3.531 2.448; O 0.408 1.549 1.130; H 0.715 0.563 4.272; F -1.194 2.063 -3.966; C -0.256 2.693 -3.262; F 0.628 3.207 -4.115; F -0.828 3.694 -2.600; C 0.394 1.714 -2.270; O -0.428 1.216 -1.462; C 1.759 1.475 -2.353; C 2.382 0.575 -1.498; C 3.892 0.330 -1.639; F 4.434 1.066 -2.608; F 4.505 0.633 -0.496; F 4.121 -0.951 -1.912; O 1.858 -0.104 -0.581; H 2.342 1.985 -3.100; F -3.678 -0.479 2.614; C -3.986 -0.568 1.320; F -4.884 -1.540 1.175; F -4.545 0.577 0.942; C -2.708 -0.827 0.507; O -1.860 0.092 0.621; C -2.604 -1.992 -0.240; C -1.471 -2.256 -1.000; C -1.430 -3.525 -1.866; F -0.415 -4.298 -1.488; F -2.552 -4.236 -1.772; F -1.254 -3.194 -3.143; O -0.427 -1.566 -1.089; H -3.423 -2.691 -0.250"}}, {"species": "Ga(hfac)2", "name": "bis(hexafluoroacetylacetonato)gallium", "formula": "C10H2F12GaO4", "spin": "doublet", "⟨S²⟩_in_ωB97M-V": 0.78, "starts_relaxed": {"by the learned potential": 32, "by DFT, until clearly higher": 3}, "in_PBE0-D3(BJ)": {"bonds_to_the_centre": [{"ligand": "hfac", "count": 1, "binds": "by 2 of its 2 possible donor atoms", "distances_Å": {"Ga–O": [1.795, 1.795]}, "sum_of_those_bonds'_orders": 1.36, "ligand's_intrinsic_charge_e": -0.96}, {"ligand": "hfac", "count": 1, "binds": "by 2 of its 2 possible donor atoms", "distances_Å": {"Ga–O": [1.871, 1.871]}, "sum_of_those_bonds'_orders": 1.08, "ligand's_intrinsic_charge_e": -0.38}], "angles_degrees": {"O–Ga–O": [96, 108, 113]}, "centre's_charge_e": {"intrinsic": 1.33, "Bader": 2.01}, "centre's_intrinsic_spin_population": -0.01, "dipole_moment_D": 5.02, "highest_filled_level_eV": -5.44, "orbital_gap_eV": 1.09, "zero_point_energy_kJ_per_mol": 350.2, "entropy_at_298_K_J_per_mol_K": 707, "strongest_harmonic_infrared_bands_[cm⁻¹,km/mol]": [[876, 1649], [1181, 1250], [1215, 637], [1268, 3991], [1277, 1008]], "atoms_Å": "Ga 0.000 0.000 0.000; F 3.877 1.483 1.661; C 3.862 0.248 1.140; F 4.620 -0.529 1.917; F 4.458 0.328 -0.059; C 2.461 -0.276 1.018; O 1.706 0.506 0.239; C 2.057 -1.433 1.657; C 0.793 -1.990 1.605; C 0.455 -3.255 2.341; F 1.502 -3.734 3.017; F -0.539 -3.057 3.218; F 0.042 -4.213 1.499; O -0.258 -1.514 0.930; H 2.795 -1.948 2.252; F -3.652 2.409 1.192; C -2.938 2.928 0.199; F -3.775 3.439 -0.700; F -2.188 3.912 0.684; C -2.041 1.846 -0.414; O -1.229 1.344 0.427; C -2.173 1.515 -1.754; C -1.386 0.543 -2.351; C -1.573 0.215 -3.837; F -0.437 0.431 -4.492; F -2.526 0.960 -4.389; F -1.906 -1.064 -3.976; O -0.476 -0.156 -1.803; H -2.909 2.030 -2.348"}}, {"species": "hfac", "name": "the neutral radical of the hexafluoroacetylacetonato ligand", "formula": "C5HF6O2", "smiles": "[O]C(=CC(=O)C(F)(F)F)C(F)(F)F", "spin": "doublet", "⟨S²⟩_in_ωB97M-V": 0.775}], "run_times": ["search over shapes, conformers and spins, with the learned potential OrbMol-v2, 3 runs (14 to 43 atoms): 67 to 528 s each on 4 vCPUs (AMD EPYC).", "PBE0-D3(BJ) relaxations and vibrations, in the DFT code (43 atoms): 1,023 s on 32 vCPUs (AMD EPYC).", "single points in four functionals, with PBE0's charges and bond orders, in the DFT code (43 atoms): 578 s on 32 vCPUs (AMD EPYC).", "PBE0-D3(BJ) relaxations and vibrations, in the DFT code (29 atoms): 7,139 s on 16 vCPUs (AMD EPYC).", "single points in four functionals, with PBE0's charges and bond orders, in the DFT code (29 atoms): 499 s on 16 vCPUs (AMD EPYC).", "PBE0-D3(BJ) relaxations and vibrations, in the DFT code (14 atoms): 222 s on 8 vCPUs (AMD EPYC).", "single points in four functionals, with PBE0's charges and bond orders, in the DFT code (14 atoms): 73 s on 8 vCPUs (AMD EPYC).", "PBE0-D3(BJ) single points of the two unrelaxed fragments, in the DFT code (29 atoms): 75 s on 16 vCPUs (AMD EPYC)."]}